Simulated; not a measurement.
{"formula": "SrSc2In2", "space_group": "P4/mbm", "property": "relaxed structure and formation energy", "method": {"name": "r²SCAN", "program": "dft", "known_error": "On alloys and other crystals with few anions or none in our tests, it missed measured formation enthalpies by 0.05 eV per atom and volumes by 1.5% on average. Its competing phases and elements may have used any of our builds. Put on one zero, their energies agreed within 0.13 meV per atom in nine of ten, but about one magnetic run in fifty ended in another state."}, "notes": ["A learned potential took the relaxation's first steps, and DFT finished it. No distortion of lower symmetry was looked for, except any that an order of spins or orbitals brings, so the crystal may be unstable against one.", "The hull is built from a list of measured and predicted phases of these elements, in the same method. Most of those were relaxed by a learned potential and then loosely by DFT, which in a few left the potential's cell as it was.", "In our tests the cohesive energies of 22 transition metals missed by 0.4 eV per atom on average, and a compound carries its elements' errors in proportion.", "The states at the Fermi level are averaged over about 0.1 eV.", "The formation energy is relative to fcc Sr (ferromagnetic in r²SCAN, unlike the real metal; the moments lower that metal by about 8 meV per Sr atom), hcp Sc (ferromagnetic in r²SCAN, unlike the real metal; the moments lower that metal by about 40 meV per Sc atom) and tetragonal In.", "Our list of phases has no other structure of this formula, so none was compared.", "r²SCAN can give a metal moments that are too large, or that the real one lacks, and can choose the wrong order."], "caution": "Some of these results are doubtful; see the notes after them.", "values": {"formation_energy_eV_per_atom": -0.42, "energy_above_hull_meV_per_atom": 92, "cohesive_energy_eV_per_atom": 3.35, "band_gap_eV": 0.0, "states_at_fermi_level_per_eV_per_atom": 0.61, "unenhanced_sommerfeld_coefficient_mJ_per_K2_per_mol_of_atoms": 1.44, "density_g_per_cm3": 5.17, "volume_Å3_per_atom": 26.18, "magnetic_order": "ferromagnetic", "kind_of_order_is_decided_in_this_method": false, "net_moment_μB_per_formula_unit": 0.82, "dimensions_of_bonding": 3, "is_polar": false, "nearest_neighbours_Å": {"Sc–Sc": 3.03, "Sc–In": 3.06, "Sr–Sr": 3.26}, "neighbours": {"Sr": "2 Sr at 3.26 Å, 4 Sc at 3.57 Å and 8 In at 3.68 Å", "Sc": "3 Sc (1 at 3.03 and 2 at 3.26 Å), 6 In (2 at 3.06 and 4 at 3.15 Å) and 2 Sr at 3.57 Å", "In": "6 Sc (2 at 3.06 and 4 at 3.15 Å), 2 In at 3.26 Å and 4 Sr at 3.68 Å"}, "lowest_mixture_of_other_formulas": [{"formula": "Sc2In", "space_group": "P6_3/mmc", "share_of_atoms": 0.6, "formation_energy_eV_per_atom": -0.477, "structure_is_from": "the Materials Project"}, {"formula": "SrIn", "space_group": "Fdd2", "share_of_atoms": 0.4, "formation_energy_eV_per_atom": -0.564, "structure_is_from": "the Materials Project"}], "energy_above_that_mixture_meV_per_atom": 92}, "structure": {"cell": {"a": 8.957, "c": 3.263}, "sites": [["Sr", "2a", 0, 0, 0], ["Sc", "4g", 0.1195, 0.6195, 0], ["In", "4h", 0.3242, 0.8242, 0.5]], "relaxed_in": "r²SCAN", "before_relaxation": {"source": "a calculated one from the Alexandria database", "space_group": "P4/mbm", "cell": {"a": 8.959, "c": 3.292}, "sites": [["Sr", "2a", 0, 0, 0], ["Sc", "4g", 0.1201, 0.6201, 0], ["In", "4h", 0.3241, 0.8241, 0.5]]}}, "notes_on_the_results": {"notes": ["The magnetic order is undecided, since the lowest states are too close to rank with confidence."]}, "run_times": {"relaxation_and_ground_state": ["The learned potential PET-MAD, first guess at the structure, which DFT may not use (10 atoms): 14 s on 4 vCPUs (Intel Xeon).", "r²SCAN single point, 9 runs (10 atoms): from 9 s (32 k-points, spin-polarised) to 52 s (162 k-points, spin-polarised, light settings) on 4 vCPUs, summing to 3.9 min.", "r²SCAN single point, 10 runs (spin-polarised): from 11 s (20 atoms, 90 k-points, light settings) to 53 s (20 atoms, 162 k-points) on 16 vCPUs, summing to 3.4 min.", "r²SCAN relaxation, 2 runs (spin-polarised, 4 steps): 11 s (10 atoms, 144 k-points) and 43 s (20 atoms, 162 k-points) on 16 vCPUs (Intel Xeon).", "r²SCAN single point with band energies (10 atoms, 324 k-points, bands at 109 k-points, spin-polarised): 48 s on 16 vCPUs (Intel Xeon).", "Together these used 98 vCPU-minutes."]}}